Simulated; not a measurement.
{"property": "formation energy and charge levels of a defect in a 2D semiconductor or insulator", "host": "monolayer BiOCl (matlockite type)", "formula": "BiOCl", "defect": "an adatom of Au", "symbol": "Au_ad", "series": ["Adatoms on monolayer BiOCl, with what is put in changing", "Monolayers with Au as an adatom, with the host changing"], "method": "Plane-wave PAW DFT in our DFT code, on a free-standing monolayer that repeats only in its plane, with no symmetry and no vibrations. r²SCAN+rVV10 made 101 rough relaxations in a cell of 54 sites at one k-point, from different sites, remade bonds, random moves and net spins, and from the lowest neutral shapes among 120 relaxations in the learned potential PET-MAD and in another. r²SCAN+rVV10 relaxed the lowest few at each charge in the main cell of 150 sites at Γ, and HSE06, which has no dispersion here, relaxed the lowest few of those, and each charge's shape at the next. r²SCAN+rVV10 also tried HSE06's lowest. rev-vdW-DF2 relaxed only r²SCAN+rVV10's lowest, or failing that HSE06's. Each of these three functionals has its own lattice, which is held. Forces were brought under 0.025 eV/Å. The charges from −2 to +2 were tried. The screened hybrid is a single point on HSE06's structure. It is r²SCAN with a share of exact exchange that follows the sheet's calculated screening, from 16% at short range to 100% at long range. Spin–orbit coupling is only in the values that name it, which are single points with any moment along the normal. Each listed charge's lowest state in the main cell was tested by our DFT code's search for lower electronic states. A charged cell is corrected to a lone defect by our own form of the dielectric-slab correction (after Komsa and others, Phys. Rev. X 4, 031044), with r²SCAN+rVV10's static polarisabilities and the far atoms' potentials.", "lab_check_and_known_error": "This kind missed its lab check for levels, sites and ionisation energies, and passed it for the type of doping. The levels were measured by tunnelling in Mo and W dichalcogenides on substrates, while these sheets are free, and are themselves uncertain by 0.1 to 0.35 eV. With spin–orbit shifts added, HSE06's one-electron levels missed 21 measured depths by 0.30 eV on average (14% of the gap, against a mark of 10%), mostly by being shallower, and ordered 87% of clearly different pairs rightly. Its charge transition levels missed 12 by 0.29 eV (15%), the screened hybrid's by 0.27 (14%), and both ordered only 55% rightly. HSE06 had the measured type of doping in 24 of 26 cases, and the site, shape or spin in 10 of 14, some of them measured on thicker crystals, and two hosts' ionisation energies missed by 3% on average. Before doubtful measurements were set aside those were 25 of 29, 10 of 15 and, for three hosts, 6%. No formation energy was checked against a measurement. In r²SCAN+rVV10, and mostly in Mo and W dichalcogenides, a cell about twice as large moved formation energies and levels by 0.02 eV on average (under 1% of the mean energy or gap), though a shallow carrier's can move by 0.2. In that functional VASP repeated 49 formation energies to 0.02 eV on average (0.7% of their mean size), and 99 levels to under 0.01 eV (0.3% of the gap). In 59 cases from across this kind, a search with three times the starts found an HSE06 state that was over 0.1 eV lower (4% of a typical gap) at 10 of 195 charges, by up to 0.85 eV, though at none in a Mo or W dichalcogenide.", "definitions": "A defect counts as named while its guests stay near their sites and no other atom leaves its own by most of a bond. Other defects of the same atoms, such as swaps, weren't searched in full. Charge transition levels are thermodynamic, between the lowest shapes and spins found at each charge, and include the weakly screened energy of charging a sheet in vacuum. Of the band gaps, only the screened hybrid's and G₀W₀'s have that energy too, so a level just beyond another method's edge (a negative depth) can be inside a free sheet's gap. The screened hybrid's depths can be a few tenths of an eV too large, as its gap is mostly wider than G₀W₀'s and lacks spin–orbit coupling. A substrate or a dielectric would narrow the gap, and make donors and acceptors shallower. A carrier spreads over the cell if its mean weight on the outer half of the atoms is over 60% of that on all. A charge that is only such a carrier isn't counted, and a method that doesn't hold a charge has no value for its levels. A defect that is positive at mid-gap acts as a donor, and one that is negative as an acceptor, while a neutral one may still be a deep trap. There two charges are given where a level lies within 0.1 eV, and a neutral defect's spread carrier counts as given up. The screening length is 2π times the in-plane polarisability. One-electron levels are Kohn–Sham eigenvalues above that method's valence band, aligned by the far atoms with no charge correction. They're among the ten bands on either side of the last filled one, less those that spread over the cell. Without spin or spin–orbit coupling each holds two electrons. HSE06's solid reservoirs have r²SCAN+rVV10's cells, which are scaled to its own minimum unless they hold layers, chains or molecules. In a limit that is rich in one of the host's elements, the monolayer sets the other's, and no further compound is considered. A method in which the monolayer is unstable against its elements has no such limits. Heights count from the bent sheet, and nearest atoms are in Å from the defect's middle, with z along the normal. Moments are Hirshfeld's. A small v is a vacancy.", "notes": ["In HSE06 and r²SCAN+rVV10 neutral Au_ad is metastable, since the same atoms are lower as another defect, which is described at the end. No barrier between them was calculated, and no other neutral value is of that form.", "Au_ad(-1) is counted, in r²SCAN+rVV10 and the runs that start from it, with another shape. There: One Au lies 2.15 Å beyond the sheet's outer plane of atoms, in line with a site of Bi along the normal, with 1 Bi at 2.62 Å. Of the host's atoms, these have drawn apart: Bi–O from 2.30 to 3.00 Å (×4).", "Au_ad(-1) ended with another shape in rev-vdW-DF2 than it started with.", "At the charge -2, r²SCAN+rVV10 didn't hold a further electron at the defect.", "In the screened hybrid the charge +2 isn't listed as stable, since it's the lowest only at Fermi levels where the perfect sheet itself traps carriers, or within 0.05 eV of those."], "host_values": {"lattice_constants_Å": {"HSE06": [3.855], "r²SCAN+rVV10": [3.851], "rev-vdW-DF2": [3.877]}, "bonds_in_HSE06_Å": {"Bi–O": [2.3], "Bi–Cl": [3.06]}, "band_gap_eV": {"HSE06": 3.77, "screened hybrid": 4.93, "r²SCAN+rVV10": 3.2, "rev-vdW-DF2": 2.75, "r²SCAN+rVV10 with spin–orbit coupling": 2.85, "G₀W₀ from r²SCAN, on HSE06's structure": 4.82}, "valence_band_from_the_vacuum_eV": {"HSE06": -8.18, "screened hybrid": -8.81, "r²SCAN+rVV10": -7.71, "rev-vdW-DF2": -7.66, "r²SCAN+rVV10 with spin–orbit coupling": -7.74}, "static_screening_length_in_r²SCAN+rVV10_Å": 226.0, "carriers_trapped_by_the_perfect_sheet": {"about": "In the same cells and methods, the sheet with no defect was searched for a pair of holes or of electrons that traps itself, from joined atoms and broken bonds, and in HSE06 for a single carrier, from a few distortions. A positive depth means that they are lower trapped than in the band, and a negative one that the state is metastable. No barrier to trapping was calculated, and none of this was checked against a measurement.", "states": [{"carriers": "two electrons", "structure_in_HSE06": "Of the host's atoms, these have drawn together: Bi–Bi from 3.86 to 3.00 Å. Of the host's atoms, these have drawn apart: Bi–O from 2.30 to 2.90 Å and Bi–O from 2.30 to 2.91 Å.", "transition": "(0/-2)", "below_the_conduction_band_eV": {"HSE06": -0.48, "screened hybrid": 0.02, "r²SCAN+rVV10": -0.71}}, {"carriers": "a hole", "structure_in_HSE06": "No bond is made or broken. The largest moment is 0.16 μB, on Bi.", "transition": "(+1/0)", "above_the_valence_band_eV": {"HSE06": -0.05, "screened hybrid": 0.51}}, {"carriers": "two holes", "structure_in_HSE06": "One O lies 1.30 Å sideways from a site of O, with 1 O at 1.45 Å and 2 Bi at 2.29 Å. From it, that site's other neighbours are 3 O at 3.00 (×2) and 3.87 Å and 2 Bi at 3.45 Å.", "transition": "(+2/0)", "above_the_valence_band_eV": {"HSE06": 0.07, "screened hybrid": 0.5, "r²SCAN+rVV10": -0.53}}]}, "formation_energy_eV_per_formula_unit": {"HSE06": -3.67, "r²SCAN+rVV10": -4.31, "rev-vdW-DF2": -4.11}}, "formation_energy_when_neutral_eV": {"caution": "Some of these results are doubtful; see the notes after them.", "from fcc Au": {"HSE06": 2.67, "r²SCAN+rVV10": 2.99, "rev-vdW-DF2": 2.47}, "notes_on_the_results": {"caution": ["A carrier spreads over the cell, so this value depends on the cell's size. In r²SCAN+rVV10 it moves by +0.55 eV from Γ to the zone's boundary. At the charge 0 the same atoms were 0.1 eV lower as another defect, in HSE06, which isn't counted."]}}, "energy_released_as_the_free_neutral_atom_joins_the_sheet_eV": {"HSE06": 0.25, "r²SCAN+rVV10": 0.83, "rev-vdW-DF2": 0.9}, "charge_with_the_Fermi_level_at_mid_gap": {"HSE06": "+1", "screened hybrid": "+1", "r²SCAN+rVV10": "+1", "rev-vdW-DF2": "+1"}, "charges_stable_within_the_gap": {"HSE06": [1, -1], "screened hybrid": [1, -1]}, "charge_transition_levels": [{"transition": "(+2/+1)", "from_the_vacuum_eV": {"HSE06": -8.28, "screened hybrid": -8.34}, "above_the_valence_band_eV": {"HSE06": -0.11, "screened hybrid": 0.47}, "below_the_conduction_band_eV": {"HSE06": 3.88, "screened hybrid": 4.46}, "notes_on_the_results": {"caution": ["In HSE06 and the screened hybrid the perfect sheet's own level for trapped holes is deeper than this one or within 0.2 eV of it, so in this step the defect holds them little better, if at all."]}}, {"transition": "(+1/0)", "caution": "Some of these results are doubtful; see the notes after them.", "from_the_vacuum_eV": {"HSE06": -4.57, "screened hybrid": -4.48, "r²SCAN+rVV10": -4.65, "rev-vdW-DF2": -5.04, "r²SCAN+rVV10 with spin–orbit coupling": -4.98}, "above_the_valence_band_eV": {"HSE06": 3.61, "screened hybrid": 4.33, "r²SCAN+rVV10": 3.06, "rev-vdW-DF2": 2.62, "r²SCAN+rVV10 with spin–orbit coupling": 2.75}, "below_the_conduction_band_eV": {"HSE06": 0.16, "screened hybrid": 0.6, "r²SCAN+rVV10": 0.14, "rev-vdW-DF2": 0.13, "r²SCAN+rVV10 with spin–orbit coupling": 0.09}, "notes_on_the_results": {"caution": ["A carrier spreads over the cell, so this is a shallow, band-like level whose depth is mostly set by the cell's size, above all in the screened hybrid. In r²SCAN+rVV10 it moves by +0.55 eV from Γ to the zone's boundary. At the charge 0 the same atoms were 0.1 eV lower as another defect, in HSE06, which isn't counted. In HSE06 the charge 0 is never the lowest (negative U)."]}}, {"transition": "(0/-1)", "caution": "Some of these results are doubtful; see the notes after them.", "from_the_vacuum_eV": {"HSE06": -5.74, "screened hybrid": -5.83, "r²SCAN+rVV10": -5.34, "rev-vdW-DF2": -5.25, "r²SCAN+rVV10 with spin–orbit coupling": -5.23}, "above_the_valence_band_eV": {"HSE06": 2.44, "screened hybrid": 2.98, "r²SCAN+rVV10": 2.37, "rev-vdW-DF2": 2.41, "r²SCAN+rVV10 with spin–orbit coupling": 2.51}, "below_the_conduction_band_eV": {"HSE06": 1.33, "screened hybrid": 1.95, "r²SCAN+rVV10": 0.82, "rev-vdW-DF2": 0.34, "r²SCAN+rVV10 with spin–orbit coupling": 0.34}, "notes_on_the_results": {"caution": ["A carrier spreads over the cell at one of the two charges, so this value depends on the cell's size. In r²SCAN+rVV10 it moves by -0.55 eV from Γ to the zone's boundary. At the charge -1, r²SCAN+rVV10 has another shape or spin than HSE06, and rev-vdW-DF2 starts from that. At the charge 0 the same atoms were 0.1 eV lower as another defect, in HSE06, which isn't counted. At the charge -1 the same atoms were 1.0 eV lower as another defect, in r²SCAN+rVV10's rough search, which isn't counted. In HSE06 the charge 0 is never the lowest (negative U)."]}}, {"transition": "(+1/-1)", "caution": "Some of these results are doubtful; see the notes after them.", "from_the_vacuum_eV": {"HSE06": -5.15, "screened hybrid": -5.15, "r²SCAN+rVV10": -4.99, "rev-vdW-DF2": -5.14, "r²SCAN+rVV10 with spin–orbit coupling": -5.11}, "above_the_valence_band_eV": {"HSE06": 3.02, "screened hybrid": 3.66, "r²SCAN+rVV10": 2.72, "rev-vdW-DF2": 2.52, "r²SCAN+rVV10 with spin–orbit coupling": 2.63}, "below_the_conduction_band_eV": {"HSE06": 0.75, "screened hybrid": 1.28, "r²SCAN+rVV10": 0.48, "rev-vdW-DF2": 0.24, "r²SCAN+rVV10 with spin–orbit coupling": 0.22}, "notes_on_the_results": {"caution": ["At the charge -1, r²SCAN+rVV10 has another shape or spin than HSE06, and rev-vdW-DF2 starts from that. At the charge -1 the same atoms were 1.0 eV lower as another defect, in r²SCAN+rVV10's rough search, which isn't counted."]}}], "agreement_of_the_methods": "HSE06, r²SCAN+rVV10 and rev-vdW-DF2 agree on the sign of the formation energy from the elements, and span 0.52 eV, or 17% of the largest. HSE06, screened hybrid, r²SCAN+rVV10 and rev-vdW-DF2 agree on its charge at mid-gap. From the vacuum, the 2 functionals' (+2/+1) levels span 0.06 eV, or 2% of HSE06's gap. From the vacuum, the 4 functionals' (+1/0) levels span 0.56 eV, or 15% of HSE06's gap. From the vacuum, the 4 functionals' (0/-1) levels span 0.58 eV, or 15% of HSE06's gap. From the vacuum, the 4 functionals' (+1/-1) levels span 0.16 eV, or 4% of HSE06's gap.", "states": [{"charge": 2, "method": "HSE06", "net_spin_μB": 1, "structure": "One Au lies 0.77 Å beyond the sheet's outer plane of atoms, in line with a site of O along the normal, with 2 Cl at 2.28 Å and 2 Bi at 2.97 and 3.23 Å. Of the host's atoms, these have drawn apart: Bi–Cl from 3.06 to 3.74 Å, Bi–Cl from 3.06 to 3.75 Å, Bi–Cl from 3.06 to 3.81 Å and Bi–Cl from 3.06 to 3.82 Å.", "largest_moments_μB": ["Au 0.19", "Bi 0.15", "O 0.10", "O 0.10", "Cl 0.09", "Cl 0.09", "O 0.08"], "Bader_charges_e": ["Au +0.39"], "one_electron_levels_in_the_gap_eV": {"HSE06": ["0.69: down, empty, 34% on O, 25% on Cl, 23% on Bi, 18% on Au"]}, "charge_correction_eV": 2.22, "nearest_atoms": ["Au 0.00 0.00 3.48", "Cl 2.27 0.14 3.38", "Cl -2.27 0.13 3.39", "Bi 0.01 -1.80 1.12", "Bi 0.01 2.31 1.23", "O 0.01 0.21 0.08", "Cl -1.80 -3.51 2.64", "Cl 1.81 -3.51 2.64", "O -1.89 -1.67 0.05", "O 1.91 -1.67 0.05", "O -1.90 2.17 0.05", "O 1.91 2.17 0.05", "Cl -1.90 4.11 2.66", "Cl 1.91 4.11 2.66"]}, {"charge": 1, "method": "HSE06", "net_spin_μB": 0, "structure": "One Au lies 0.87 Å beyond the sheet's outer plane of atoms, in line with a site of O along the normal, with 2 Cl at 2.29 Å and 2 Bi at 3.13 Å. Of the host's atoms, these have drawn apart: Bi–Cl from 3.06 to 3.75 Å (×2), Bi–Cl from 3.06 to 3.76 Å and Bi–Cl from 3.06 to 3.77 Å.", "Bader_charges_e": ["Au +0.29"], "one_electron_levels_in_the_gap_eV": {"HSE06": [], "r²SCAN+rVV10 with spin–orbit coupling": ["0.08 (×2): filled"]}, "charge_correction_eV": 0.56, "nearest_atoms": ["Au 0.00 0.00 3.60", "Cl 2.28 0.00 3.41", "Cl -2.28 0.00 3.40", "Bi -0.01 -2.04 1.22", "Bi -0.01 2.04 1.22", "O -0.01 0.00 0.08", "Cl 1.91 -3.88 2.66", "Cl 1.91 3.88 2.66", "Cl -1.92 3.88 2.66", "Cl -1.92 -3.89 2.66", "O 1.92 -1.93 0.05", "O 1.92 1.93 0.05", "O -1.94 -1.93 0.05", "O -1.93 1.93 0.05"]}, {"charge": 0, "method": "HSE06", "net_spin_μB": 1, "structure": "One Au lies 0.87 Å beyond the sheet's outer plane of atoms, in line with a site of O along the normal, with 2 Cl at 2.29 Å and 2 Bi at 3.14 Å. Of the host's atoms, these have drawn apart: Bi–Cl from 3.06 to 3.78 Å (×4).", "Bader_charges_e": ["Au +0.27"], "electrons_spread_over_the_cell": 1, "one_electron_levels_in_the_gap_eV": {"HSE06": [], "r²SCAN+rVV10 with spin–orbit coupling": ["0.04 (×2): filled"]}, "nearest_atoms": ["Au 0.00 0.00 3.60", "Cl 2.28 0.00 3.44", "Cl -2.28 0.00 3.43", "Bi 0.00 -2.04 1.21", "Bi 0.00 2.04 1.21", "O 0.00 0.00 0.08", "Cl -1.91 3.88 2.66", "Cl 1.92 -3.88 2.66", "Cl -1.91 -3.88 2.67", "Cl 1.92 3.88 2.66", "O -1.93 -1.93 0.05", "O -1.93 1.93 0.05", "O 1.93 -1.93 0.05", "O 1.93 1.93 0.05"], "next_states_found": [{"higher_by_eV": {"HSE06": 0.04}, "net_spin_μB": 1, "structure": "One Au lies 1.70 Å beyond the sheet's outer plane of atoms, in line with a site of Bi along the normal, with 1 Bi at 3.07 Å."}]}, {"charge": -1, "method": "HSE06", "net_spin_μB": 0, "structure": "One Bi lies 1.47 Å outwards from a site of Bi, with 1 Au at 2.61 Å and 4 Cl at 2.76 Å. From it, that site's other neighbours are 4 O at 3.47 Å. One Au lies 2.68 Å beyond the sheet's outer plane of atoms, in line with a site of Bi along the normal, with 1 Bi at 2.61 Å.", "Bader_charges_e": ["Bi +1.55", "Au -0.26"], "one_electron_levels_in_the_gap_eV": {"HSE06": ["0.63: filled, 63% on Au, 18% on Bi, 16% on Cl"], "r²SCAN+rVV10 with spin–orbit coupling": ["0.06 (×2): filled", "0.40 (×2): filled", "0.96 (×2): filled"]}, "charge_correction_eV": 0.48, "nearest_atoms": ["Bi 0.00 0.00 2.77", "Au 0.00 0.00 5.38", "O 2.07 0.00 -0.01", "O 0.00 -2.07 -0.01", "O -2.07 0.00 -0.01", "O 0.00 2.07 -0.01", "Cl 1.95 -1.95 2.85", "Cl -1.95 -1.95 2.85", "Cl 1.95 1.95 2.85", "Cl -1.95 1.95 2.85", "Bi -1.87 -1.87 -1.15", "Bi 1.87 1.87 -1.15", "Bi 1.87 -1.87 -1.15", "Bi -1.87 1.87 -1.15", "Bi 3.87 0.00 1.23", "Bi -3.87 0.00 1.23", "Bi 0.00 3.87 1.23", "Bi 0.00 -3.87 1.23", "Cl 0.00 0.00 -2.62", "O 3.89 1.96 0.05", "O 3.89 -1.97 0.05", "O -3.88 1.96 0.05", "O -3.88 -1.97 0.05", "O -1.96 -3.89 0.05", "O 1.96 3.88 0.05", "O 1.96 -3.89 0.05", "O -1.96 3.88 0.05"]}], "lowest_neutral_shapes_of_the_search": [{"method": "r²SCAN+rVV10, roughly, in the small cell", "above_the_lowest_eV": 0.0, "net_spin_μB": 1, "structure": "One Au lies 1.50 Å beyond the sheet's outer plane of atoms, bridging two atoms, with 1 Cl at 2.63 Å and 1 Bi at 2.95 Å."}, {"method": "r²SCAN+rVV10, roughly, in the small cell", "above_the_lowest_eV": 0.01, "net_spin_μB": 1, "structure": "One Au lies 1.52 Å beyond the sheet's outer plane of atoms, leaning from its nearest atom, with 1 Bi at 2.92 Å."}], "the_same_neutral_atoms_as_another_defect": {"lower_by_eV": {"HSE06": 0.05, "r²SCAN+rVV10": 0.19}, "method": "HSE06", "net_spin_μB": 1, "structure": "One Cl lies 1.69 Å beyond the sheet's outer plane of atoms, leaning from its nearest atom, with 1 Au at 2.30 Å. One Au lies 0.40 Å outwards and 0.39 Å sideways from a site of Cl, with 1 Cl at 2.30 Å and 3 Bi at 2.87 and 3.33 (×2) Å. From it, that site's other neighbours are 4 O at 3.49 (×2) and 3.75 (×2) Å and 1 Bi at 3.63 Å."}, "run_times": ["r²SCAN+rVV10 single point in our DFT code (54 atoms): 20 s on 4 vCPUs (AMD EPYC).", "r²SCAN+rVV10 rough relaxations of the search, up to eight in turn, in our DFT code, 18 runs (55 atoms): 150 to 5,784 s each on 4 vCPUs (AMD EPYC 9755).", "relaxations with a learned potential, and not DFT (55 atoms): 7 s on one shared H100.", "relaxations with the learned potential PET-MAD, and not DFT (55 atoms): 220 s on 16 vCPUs (AMD EPYC).", "r²SCAN+rVV10 single point in our DFT code, 5 runs (150 to 151 atoms): 66 to 264 s each on 16 vCPUs (AMD EPYC, AMD EPYC 9755, Intel Xeon 6975P-C).", "r²SCAN+rVV10 relaxation in our DFT code, 11 runs (151 atoms): 208 to 1,135 s each on 16 vCPUs (AMD EPYC 9755, Intel Xeon 6975P-C, Intel Xeon Platinum 8259CL).", "HSE06 single point in our DFT code (150 atoms): 15 s on one H200.", "HSE06 relaxation in our DFT code, 13 runs (151 atoms): 17 to 82 s each on one H100.", "r²SCAN+rVV10 search for a lower electronic state in our DFT code, 5 runs (151 atoms): 488 to 607 s each on 16 vCPUs (AMD EPYC 9755, Intel Xeon 6975P-C).", "HSE06 search for a lower electronic state in our DFT code, 6 runs (151 atoms): 48 to 71 s each on one H100.", "screened hybrid single point in our DFT code (150 atoms): 45 s on one H200.", "screened hybrid single point with a search for a lower electronic state in our DFT code, 4 runs (151 atoms): 60 to 163 s each on one H100.", "rev-vdW-DF2 single point in our DFT code (150 atoms): 45 s on 16 vCPUs (AMD EPYC).", "rev-vdW-DF2 relaxation with a search for a lower electronic state in our DFT code, 4 runs (151 atoms): 169 to 583 s each on 16 vCPUs (AMD EPYC 9755, Intel Xeon 6975P-C).", "r²SCAN+rVV10 spin–orbit single point in our DFT code (150 atoms): 15 s on one H200.", "r²SCAN+rVV10 spin–orbit single point with a search for a lower electronic state in our DFT code, 3 runs (151 atoms): 24 to 53 s each on one H100."]}